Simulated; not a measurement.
{"formula": "Sr2IrP", "space_group": "P2_1/m", "property": "Bader charges", "method": {"name": "r²SCAN+rVV10, with Bader's analysis of the density", "program": "our DFT code", "known_error": "In our tests on over 100 crystals, our DFT code's and VASP's mean charges of an element differed by 0.01 e in the median, and by about 0.3 e at most, in perchlorates, where our DFT code's match a calculation with all the electrons."}, "notes": ["A Bader charge is not an oxidation state: in a salt it's usually smaller, and in an alloy it also counts how the atoms share the space.", "Our own script averages the atoms' charges, and gives any maximum of the density on a bond between two like atoms of a non-metal or metalloid to those atoms.", "Electrons between the atoms, as in an electride, count as an atom's unless the density has a maximum there.", "The values leave out spin–orbit coupling."], "values": {"mean_charges_e": {"Sr": 1.32, "Ir": -1.5, "P": -1.13}, "mean_basin_volumes_Å3": {"Sr": 20.7, "Ir": 34.2, "P": 28.0}}, "structure": {"cell": {"a": 5.525, "b": 4.403, "c": 8.64, "beta": 99.78}, "sites": [["Sr", "2e", 0.2149, 0.25, 0.4208], ["Sr", "2e", 0.7322, 0.25, 0.9291], ["Ir", "2e", 0.1996, 0.25, 0.7653], ["P", "2e", 0.6906, 0.25, 0.2695]], "relaxed_in": "r²SCAN+rVV10", "starting_structure": "a calculated one from the Alexandria database"}, "ground_state": {"method": "r²SCAN+rVV10", "program": "our DFT code", "energy_above_hull_meV_per_atom": 112, "magnetic_order": "none"}, "run_times": {"this_property": ["Our DFT code, r²SCAN+rVV10 single point with Bader charges (8 atoms, 432 k-points): 23 s on 16 vCPUs (Intel Xeon)."]}}